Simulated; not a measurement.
{"material": "amorphous Hf₈₄Lu₁₆ oxynitride with 50% N", "nominal_atomic_percent": {"Hf": 33.12, "Lu": 6.31, "N": 30.28, "O": 30.28}, "how_its_cells_were_made": "The learned potential PET-MAD-S 1.6 cooled 6 melts of about 100 atoms (starting temperature 4400 to 4500 K) at 97 to 300 K/ps, with its pressure corrected to DFT's, to 45% of their starting temperature, and then to 300 K in a few ps. VASP, in r²SCAN+rVV10 without spin, then relaxed each glass's atoms and volume at 0 K. Springs kept the hot anions from pairing. So fast a quench leaves more disorder than a real glass has, and the composition may really crystallise or unmix.", "cell": "Number 2 of 6. One cell's values scatter about the glass's.", "atoms_in_the_cell": {"Hf": 33, "Lu": 6, "N": 30, "O": 30}, "structure": {"method": "A learned potential's quench, last relaxed in r²SCAN+rVV10 by our DFT code.", "cubic_cell_side_angstrom": 10.881, "positions_angstrom": {"Hf": [[7.05, 10.63, 9.17], [8.8, 10.28, 4.16], [6.3, 2.99, 9.52], [5.37, 0.37, 3.79], [4.53, 5.45, 9.66], [0.85, 2.17, 7.0], [6.59, 9.12, 6.1], [8.99, 2.98, 4.13], [9.78, 8.09, 0.4], [4.89, 6.21, 1.62], [9.44, 2.08, 9.34], [10.47, 3.03, 1.5], [4.18, 8.27, 3.98], [1.39, 7.92, 9.02], [7.24, 6.66, 3.75], [10.12, 7.62, 3.23], [4.48, 6.84, 6.87], [9.96, 10.08, 7.48], [4.25, 8.67, 9.53], [1.34, 8.53, 5.73], [7.13, 4.78, 6.69], [10.02, 5.21, 9.23], [1.79, 6.17, 0.87], [8.03, 4.99, 1.0], [1.02, 0.29, 10.4], [5.23, 3.79, 4.18], [8.79, 0.09, 1.13], [2.38, 9.02, 1.83], [6.59, 2.1, 1.47], [6.77, 1.62, 6.51], [3.93, 1.16, 9.6], [3.54, 0.17, 6.49], [3.86, 3.31, 6.89]], "Lu": [[9.32, 7.29, 6.34], [6.06, 9.29, 1.21], [0.87, 0.42, 3.69], [3.08, 3.07, 1.47], [7.25, 7.41, 9.09], [1.34, 3.93, 4.23]], "N": [[4.8, 1.91, 5.59], [3.31, 6.88, 8.58], [8.13, 8.98, 7.64], [8.05, 9.42, 10.76], [7.26, 3.19, 5.24], [0.09, 0.81, 8.46], [9.51, 3.93, 10.69], [6.19, 5.06, 2.83], [4.46, 3.58, 8.8], [3.58, 5.07, 0.51], [4.7, 9.89, 5.25], [0.54, 7.62, 1.72], [10.44, 10.16, 5.47], [7.16, 0.11, 5.21], [8.24, 8.36, 4.66], [8.65, 6.64, 2.22], [5.43, 7.41, 10.74], [5.03, 4.83, 6.04], [6.41, 4.62, 10.73], [7.55, 1.44, 10.45], [3.24, 7.11, 2.44], [0.11, 8.2, 7.46], [9.58, 9.47, 2.31], [10.25, 1.32, 0.26], [7.01, 0.26, 2.31], [0.6, 6.38, 9.99], [8.29, 3.12, 2.07], [4.25, 9.93, 2.52], [5.57, 0.97, 8.17], [5.46, 8.61, 7.87]], "O": [[1.35, 2.3, 2.77], [5.86, 7.8, 2.74], [1.36, 10.68, 1.5], [8.4, 0.76, 7.91], [1.15, 4.35, 1.33], [2.0, 3.79, 6.34], [2.3, 1.87, 10.65], [1.98, 0.96, 5.49], [9.66, 1.19, 3.25], [8.2, 5.68, 5.27], [2.58, 8.15, 10.83], [5.03, 2.17, 2.82], [3.36, 4.11, 3.51], [5.28, 10.33, 10.34], [2.81, 1.66, 7.83], [5.76, 7.41, 5.26], [2.47, 9.48, 7.11], [10.3, 4.26, 3.33], [10.57, 3.49, 8.2], [6.02, 5.94, 8.11], [8.63, 5.89, 7.85], [1.9, 9.28, 3.89], [7.57, 3.24, 7.97], [10.6, 2.58, 5.38], [0.11, 9.26, 10.09], [4.95, 2.16, 0.2], [2.82, 10.33, 9.57], [3.04, 7.34, 5.51], [8.75, 6.54, 10.41], [0.12, 7.01, 4.95]]}}, "density": {"method": "The volume that VASP's r²SCAN+rVV10 gave after the learned potential's quench.", "known_error": "It was 4% from the measured density (root mean square) in 45 oxide glasses and dense films.", "g_per_cm3": 10.1}, "thermal_conductivity": {"method": "Calculated by the harmonic theory of Allen and Feldman, in r²SCAN+rVV10 without spin, by our plane-wave PAW DFT code. That relaxed the cell's atoms again at its volume, to 0.003 eV/Å, and found its force constants by perturbation theory, at 500 eV and Γ. They were interpolated to 4×4×4 wavevectors, with the long-ranged forces of the Born charges. A mode's diffusivity sums its couplings to the others by the heat flux, and we gave that sum's delta function a Gaussian's standard deviation of 1.1 meV, which is four spacings of the lower half of the modes. The modes have Bose–Einstein statistics, and the structure is frozen at every temperature. Anharmonicity, the long free paths of sound waves, any electrons' heat and a film's interfaces are left out.", "known_error": "It usually reads low, and it failed its check on films. For about 55 bulk oxide glasses at room temperature, it gave a median 0.8 of the measured value, and 0.65 to 1.1 for eight in ten. About a quarter of those were measured as diffusivities, which we multiplied by our own heat capacities. For 19 oxide and nitride films the median was 0.8 too, but that range was 0.5 to 1.6, and it predicted the changes between one laboratory's films no better than assuming none. In–Zn and In–Ga–Zn oxides read 0.45 to 0.75, and no oxide of Hf or Zr could be checked. Other temperatures are nearly unchecked, and the cold values can be much lower still, as Si₃N₄'s was at 100 K.", "cautions": ["Some of these results are doubtful; see the notes after them."], "at_300_k_w_per_m_k": 0.817, "along_x_y_and_z_at_300_k_w_per_m_k": [0.792, 0.769, 0.888], "by_temperature_w_per_m_k": {"100 K": 0.413, "150 K": 0.558, "200 K": 0.672, "250 K": 0.756, "300 K": 0.817, "400 K": 0.892, "500 K": 0.934, "600 K": 0.959}, "notes_on_the_results": {"cautions": ["In this cell, the Bragg reflections are near or over our limit for a glass, so there may be some crystalline order."]}}, "dielectric_response": {"method": "Perturbation theory in r²SCAN+rVV10 by our DFT code, on a shifted 2×2×2 mesh, with the ions' part from the harmonic modes at Γ. One soft mode can dominate that part in a cell.", "known_error": "These weren't themselves checked against measurements. In 356 oxide cells both constants were a median 2% above those of a method in VASP, whose static constant erred by about 25% against measured oxides. That one was 1.6 to 1.8 times too high for five of nine films with much La or Zr, and only 0.4 to 0.6 of the four highest measured constants, those of Nb₂O₅, SrTa₂O₆, LaLuO₃ and a bismuth borate.", "electronic_dielectric_constant": 6.0, "static_dielectric_constant": 27.0, "mean_born_charges_e": {"Hf": 4.88, "Lu": 3.78, "N": -3.38, "O": -2.74}}, "notes_on_the_results": {"remarks": ["1 of the 6 melts showed Bragg peaks at first, and ended amorphous only when cooled again, faster."]}, "run_times": ["r²SCAN+rVV10 relaxation, perturbation theory with a field and Allen–Feldman sums in our DFT code (99 atoms): 1,107 s on 16 vCPUs (AMD EPYC)."]}